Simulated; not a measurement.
{"formula": "Cs2SrCl4", "space_group": "Pbam", "property": "spin–orbit splittings at the band edges", "method": {"name": "r²SCAN with spin–orbit coupling", "program": "dft", "known_error": "In our tests on 11 semiconductors with no atom heavier than tellurium, r²SCAN's split-off energies were typically 5% under the measured ones (in Carrier and Wei, arXiv:cond-mat/0403409), while its gaps are usually too narrow, and its spin splittings have had only one test against measurement (Sakano et al., arXiv:1205.3005)."}, "notes": ["The bands, and so the gap, were made self-consistent with spin–orbit coupling, with no atom moved.", "The crystal has an inversion, which with time reversal keeps every level twofold, so no band's spins are split.", "The remaining notes are on the crystal's structure and ground state.", "The gap of a halide in r²SCAN+rVV10 is typically 25 to 35% too narrow, by our tests."], "structure": {"cell": {"a": 8.53, "b": 13.259, "c": 4.567}, "sites": [["Cs", "4g", 0.07, 0.325, 0], ["Sr", "2b", 0, 0, 0.5], ["Cl", "4g", 0.2029, 0.0549, 0], ["Cl", "4h", 0.1395, 0.8058, 0.5]], "relaxed_in": "r²SCAN+rVV10", "starting_structure": "a calculated one from the Alexandria database"}, "values": {"r²SCAN_gap_without_the_coupling_eV": 5.56, "r²SCAN_gap_with_the_coupling_eV": 5.53, "valence_top_at": "Γ", "conduction_bottom_at": "Γ", "valence_spin_splitting_meV": 0, "valence_spin_splitting_coefficient_α_eV_Å": 0, "conduction_spin_splitting_meV": 0, "conduction_spin_splitting_coefficient_α_eV_Å": 0}, "ground_state": {"method": "r²SCAN+rVV10", "program": "dft", "energy_above_hull_meV_per_atom": 33, "magnetic_order": "none"}, "notes_on_the_results": {"notes": ["Without the coupling, neither edge is a threefold level that lies clear of the other bands, so no split-off energy is given."]}, "run_times": {"this_property": ["r²SCAN single point, 2 runs (14 atoms): 20 s (24 k-points) and 28 s (72 k-points) on 4 vCPUs (Intel Xeon).", "r²SCAN single point with band energies (14 atoms, 24 k-points, bands at 54 k-points): 16 s on 16 vCPUs (Intel Xeon).", "r²SCAN single point with band energies (14 atoms, 24 k-points, bands at 4 k-points): 16 s on 4 vCPUs (Intel Xeon).", "r²SCAN+SOC single point with band energies (14 atoms, 24 k-points, with a search for the band edges over many further k-points): 8 s on 16 vCPUs (AMD EPYC).", "Together these used 11 vCPU-minutes."]}}